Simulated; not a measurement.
{"formula": "BaAl2O4", "space_group": "P6_322", "property": "vacancy", "of": {"defect": "Al vacancy", "charge": 0}, "method": {"name": "r²SCAN supercell, relaxed in a fixed cell", "program": "dft", "known_error": "In 25 pure metals the vacancy's energy was 0.3 eV from the measured one on average and up to 1.1 eV off, and five vacancies other than O's in compounds with a gap were 0.2 to 1.1 eV too low; no alloy or metallic compound was checked, and of magnetic compounds only two oxides, whose O vacancies were 0.3 and 0.9 eV too high."}, "notes": ["Only the neutral defect was calculated, though in a crystal with a gap a charged one may cost less.", "The remaining notes are on the crystal's structure and ground state.", "The gap in r²SCAN is typically 20 to 30% too narrow, by our tests."], "values": {"formation_energy_with_its_atom_put_in_its_element_eV": null, "element_as": null, "change_of_net_moment_muB": null}, "structure": {"cell": {"a": 5.203, "c": 8.895}, "sites": [["Ba", "2b", 0, 0, 0.25], ["Al", "4f", "1/3", "2/3", 0.0541], ["O", "2c", "1/3", "2/3", 0.25], ["O", "6g", 0.6463, 0, 0]], "relaxed_in": "r²SCAN", "starting_structure": "a calculated one from the Materials Project"}, "ground_state": {"method": "r²SCAN", "program": "dft", "energy_above_hull_meV_per_atom": 0, "magnetic_order": "none"}, "notes_on_the_results": {"notes": ["Its energy isn't settled. Of the 54 atoms over 5.2 Å away, it moves 1 by more than the 0.5 Å that is allowed. The largest such move is O's 0.58 Å, so the supercell may be too small for it, or the crystal unstable. In a supercell of 84 atoms that repeats every 10.3 Å, the calculation gave 12.53 eV for the vacancy, against fcc Al (space group Fm-3m). The vacancy is set against the supercell relaxed without it, which lies 0.14 eV under the undistorted crystal. The cell's net moment changed by 1.00 μB. A lone vacancy's energy in this crystal may be very different, so nothing here counts as a value. A learned potential (PET-OMat) finds the crystal itself ready to distort, as DFT does, so DFT started from the undistorted crystal. There was no general search for other minima, and one may be lower. Two further starting structures for DFT had a new bond between two of the vacancy's anions. One of those gave the lowest form. Its lead over the other forms may include the crystal's own gain."]}, "run_times": {"this_property": ["The learned potential PET-OMat, relaxations of a supercell with a vacancy (83 atoms, 1 defect position): 3.1 min on 16 vCPUs (AMD EPYC).", "r²SCAN relaxation in a fixed cell, 7 runs (6 k-points): from 61 s (84 atoms, 11 steps) to 1.8 min (83 atoms, 19 steps) on 16 vCPUs (AMD EPYC), summing to 9.6 min.", "r²SCAN single point, 8 runs: from 34 s (83 atoms, 6 k-points, spin-polarised) to 1.7 min (83 atoms, 18 k-points, spin-polarised) on 16 vCPUs (AMD EPYC), summing to 6.6 min.", "r²SCAN single point, 2 runs (14 atoms): 11 s (36 k-points) and 25 s (108 k-points) on 4 vCPUs (AMD EPYC).", "Together these used 5.2 vCPU-hours.", "Its runs, timed or not, include those on the perfect crystal, but not any shared ones behind its element's energy."]}}